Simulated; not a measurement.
{"formula": "Rb3HSe", "space_group": "Pm-3m", "property": "spin–orbit splittings at the band edges", "method": {"name": "r²SCAN with spin–orbit coupling", "program": "dft", "known_error": "In our tests on 11 semiconductors with no atom heavier than tellurium, r²SCAN's split-off energies were typically 5% under the measured ones (in Carrier and Wei, arXiv:cond-mat/0403409), while its gaps are usually too narrow, and its spin splittings have had only one test against measurement (Sakano et al., arXiv:1205.3005)."}, "notes": ["The bands, and so the gap, were made self-consistent with spin–orbit coupling, with no atom moved.", "The crystal has an inversion, which with time reversal keeps every level twofold, so no band's spins are split.", "The remaining notes are on the crystal's structure and ground state.", "The gap in r²SCAN+rVV10 is typically 20 to 30% too narrow, by our tests."], "values": {"r²SCAN_gap_without_the_coupling_eV": 3.08, "r²SCAN_gap_with_the_coupling_eV": 2.98, "valence_top_at": "Γ", "conduction_bottom_at": "Γ", "valence_split_off_energy_eV": 0.31, "valence_spin_splitting_meV": 0, "valence_spin_splitting_coefficient_α_eV_Å": 0, "conduction_spin_splitting_meV": 0, "conduction_spin_splitting_coefficient_α_eV_Å": 0}, "structure": {"cell": {"a": 5.356}, "sites": [["Rb", "3c", 0, 0.5, 0.5], ["H", "1b", 0.5, 0.5, 0.5], ["Se", "1a", 0, 0, 0]], "relaxed_in": "r²SCAN+rVV10", "starting_structure": "a calculated one from the Alexandria database"}, "ground_state": {"method": "r²SCAN+rVV10", "program": "dft", "energy_above_hull_meV_per_atom": 26, "magnetic_order": "none"}, "notes_on_the_results": {"notes": ["Without the coupling, the valence edge at Γ is a threefold level. With it, the edge there is fourfold, counting spins, and a twofold level lies 314 meV lower, which is the split-off energy.", "Without the coupling, the conduction edge isn't a threefold level that lies clear of the other bands, so it gets no split-off energy."]}, "run_times": {"this_property": ["r²SCAN single point, 2 runs (5 atoms): 6 s (54 k-points) and 7 s (256 k-points) on 4 vCPUs (Intel Xeon).", "r²SCAN single point with band energies, 2 runs (5 atoms, 54 k-points): 5 s (bands at 2 k-points) and 8 s (bands at 36 k-points) on 4 vCPUs (Intel Xeon).", "r²SCAN+SOC single point with band energies (5 atoms, 54 k-points, with a search for the band edges over many further k-points): 5 s on 16 vCPUs (Intel Xeon).", "Together these used 3.1 vCPU-minutes."]}}